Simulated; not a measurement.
{"formula": "Ti2Fe3Ir", "space_group": "P6_3/mmc", "property": "magnetic ground state among collinear orders", "method": {"name": "r²SCAN", "program": "dft", "known_error": "On metals of V to Ni other than oxides and halides in our tests, it told rightly whether a magnet has a net moment or is an antiferromagnet in 82 of 96, made strong magnets' net moments 14% too large on average, and gave moments to 13 of 22 that have no magnetic order. Its competing phases and elements may have used any of our builds. Put on one zero, their energies agreed within 0.13 meV per atom in nine of ten, but about one magnetic run in fifty ended in another state."}, "notes": ["The moments are spins alone, and a site's is that within a sphere whose radius is about 0.4 of its atom's shortest bond.", "The values with spin–orbit coupling rest on a further run, with no atom moved and the spins started along c. All the others leave it out.", "Moments that are too large can reverse the polarisation's sign, as they do in iron.", "r²SCAN puts the magnetic metals Cr, Fe and Co too low in energy beside many of their compounds, so one that has been made can seem unstable, most of all where that element is among its competing phases.", "In our tests r²SCAN made most magnetic metals' net moments too large, a few by over half. A weak moment can be several times too large, and even a large one may not be real."], "caution": "Some of these results are doubtful; see the notes after them.", "structure": {"cell": {"a": 4.843, "c": 8.204}, "sites": [["Ti", "4f", "1/3", "2/3", 0.0578], ["Fe", "6h", 0.8288, 0.6576, 0.25], ["Ir", "2a", 0, 0, 0]], "relaxed_in": "r²SCAN", "starting_structure": "a calculated one from the Alexandria database"}, "values": {"magnetic_order": "ferrimagnetic", "kind_of_order_is_decided_in_this_method": true, "net_moment_μB_per_formula_unit": 5.35, "magnetisation_T": 0.75, "site_moments_μB": {"Ti": -0.95, "Fe": 2.57, "Ir": 0.38}, "spin_polarisation_at_fermi_level_percent": -35, "with_spin_orbit": {"sizes_of_spin_moments_μB": {"Ti": 0.94, "Fe": 2.56, "Ir": 0.37}, "net_spin_moment_μB_per_formula_unit": 5.34}, "without_it_on_the_same_k_points": {"sizes_of_spin_moments_μB": {"Ti": 0.95, "Fe": 2.57, "Ir": 0.38}, "net_spin_moment_μB_per_formula_unit": 5.37}, "list_of_orders": [{"order": "the ground state's order (spins opposed in none of the Fe–Fe pairs at 2.36 Å, none at 2.49 Å, all of the Fe–Ti pairs at 2.87 Å and none of the Fe–Fe pairs at 4.35 Å)", "energy_meV_per_magnetic_atom": 0}, {"order": "spins opposed in none of the Fe–Fe pairs at 2.36 Å, none at 2.49 Å and all at 4.35 Å (0.1 μB on Ti)", "energy_meV_per_magnetic_atom": 17.7}, {"order": "spins opposed in none of the Fe–Fe pairs at 2.36 Å, 2/3 at 2.49 Å and 2/3 at 4.35 Å (0.1 μB on Ti)", "energy_meV_per_magnetic_atom": 78}]}, "ground_state": {"method": "r²SCAN", "program": "dft", "energy_above_hull_meV_per_atom": 94}, "notes_on_the_results": {"notes": ["By their coarse meshes of k-points, the list's energies can be several meV off.", "The polarisation is averaged over about 0.1 eV, and is negative since it favours the minority spin.", "This is the lowest state found from 66 collinear starts. The list's distances and energies, per Fe, are from rougher runs with fewer k-points, on the structure relaxed from parallel spins. Some spins of a parallel start turned over by themselves, so there is no relaxed parallel state to compare with. The list leaves out further states, from +80 up."]}}